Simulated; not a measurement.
{"material": "NiSb on H-terminated diamond(001)", "family": "contacts to diamond", "design": {"semiconductor": "diamond", "face": "(001)", "contact": "NiSb", "termination": "H"}, "name": "NiSb on H-terminated diamond(001)", "semiconductor": "diamond", "semiconductor_face": "(001)", "contact": "NiSb", "contact_structure": "NiAs type", "contact_space_group": "P6_3/mmc", "spin": "none, so any magnetic order is left out", "terminating_element": "H", "segregated_element": null, "method": "Periodic cells of alternating semiconductor and contact, each with two interfaces and its own orientation of the contact, which takes the strain. The learned potential PET-MAD chose each cell's endings and arrangement. Our DFT code then relaxed all but the semiconductor's middle in r²SCAN (PAW, 480 eV). A barrier joins r²SCAN's Fermi level to the bulk's HSE06 band edges through the electrostatic potential in that middle, with spin–orbit coupling in the valence edge. It and the interface energy are means of the cell's two interfaces. The interface energy is against the bulk semiconductor and the strained contact, whose strain energy is the learned potential's, at the chemical potentials given, which are in the middle of any range that is left free, and against the pure element for any added atoms. That with no reservoir has each cell at the potentials that favour it least, of those that the two crystals allow. A relaxation has settled once its forces are under 0.12 eV/Å and the next step promises under 0.03 eV, or once they are under 0.35 eV/Å and two steps have gained under 0.03 eV.", "check_against_measurements": {"summary": "This method failed its comparison with measurements on such contacts. Against published hole barriers of 38 contacts on bare or terminated diamond, it was 0.62 eV off (root mean square), and 0.31 eV too high on average. The difference between two contacts or terminations was 0.66 eV off, which ties with the 0.67 eV of predicting none. Compounds and interface energies are unchecked. That comparison came before terminated faces were made to keep their order, and a rerun of most of those cases was no better. The calculated gap is 5.30 eV, against a measured 5.47 (as quoted by Baumann and Nemanich, Journal of Applied Physics 83, 2072, 1998). So these values are this method's, and aren't known to be a real contact's.", "properties": {}}, "notes": ["with one cell, the barrier is that of the arrangement found, and another search could give a different one", "every interface is clean and at 0 K; the search lets the outer 3 to 4 Å of each crystal mix, which for a reactive metal can take up most or all of the contact, as that may be only 11 Å thick", "the search is short and can miss the lowest arrangement, and the barriers have no image lowering or band bending", "the k-mesh is shifted to leave out the zone's centre, so states at a band's very edge aren't sampled; a negative barrier means that the Fermi level lies in the band, and its size is rough", "VASP supplied the band edges' small steps from the k-mesh to the true extrema, and the spin–orbit shift", "each face has one terminating atom for each of its outer atoms, and the search favoured arrangements that keep that layer on it under the contact"], "caution": "Some of these results are doubtful; see the notes after them.", "electron_barrier_eV": 4.89, "hole_barrier_eV": 0.41, "hse06_band_gap_eV": 5.3, "interface_energy_J_per_m2": 0.79, "interface_energy_with_no_reservoir_J_per_m2": 1.01, "values_are": "means over the cells", "cells_without_a_result": 0, "barrier_standard_error_eV": 0.14, "barrier_standard_error_is": "from the 0.14 eV by which such a contact's cells usually scatter", "chemical_potentials_against_the_elements_eV": {"C": 0.0, "Ni": -0.25, "Sb": -0.25}, "cells": [{"contact_face": "(10-10)", "contact_strains_percent": [-1.6, -3.9], "area_angstrom2": 38.0, "formula": "C132H12Ni12Sb16", "electron_barrier_eV": 4.89, "hole_barrier_eV": 0.41, "interface_energy_J_per_m2": 0.79, "k_mesh": [6, 4, 1], "largest_force_eV_per_angstrom": 0.263, "relaxation_settled": true, "thickest_mixed_layer_angstrom": 0.0, "contact_atoms": 28, "contact_atoms_over_3.6_angstrom_from_the_semiconductors": 28, "structure_from_the_learned_potential": {"lattice_angstrom": [[5.035, 0.0, 0.0], [0.0, 7.553, 0.0], [2.587, -0.026, 37.826]], "species": ["Ni", "Ni", "Ni", "Ni", "Sb", "Sb", "Sb", "Sb", "H", "H", "H", "H", "H", "H", "C", "C", "C", "C", "C", "C", "C", "C", "C", "C", "C", "C", "C", "C", "C", "C", "C", "C", "C", "C", "C", "C", "C", "C", "C", "C", "C", "C", "C", "C", "C", "C", "C", "C", "C", "C", "C", "C", "C", "C", "C", "C", "C", "C", "C", "C", "C", "C", "C", "C", "C", "C", "C", "C", "C", "C", "C", "C", "C", "C", "C", "C", "C", "C", "C", "C", "C", "C", "C", "C", "C", "C", "C", "C", "C", "C", "C", "C", "C", "C", "C", "C", "C", "C", "C", "C", "C", "C", "C", "C", "C", "C", "C", "C", "C", "C", "C", "C", "C", "C", "C", "C", "C", "C", "C", "C", "C", "C", "C", "C", "C", "C", "C", "C", "C", "C", "C", "C", "C", "C", "C", "C", "C", "C", "C", "C", "C", "C", "C", "C", "C", "C", "H", "H", "H", "H", "H", "H", "Sb", "Sb", "Sb", "Sb", "Ni", "Ni", "Ni", "Ni", "Sb", "Sb", "Sb", "Sb", "Ni", "Ni", "Ni", "Ni", "Sb", "Sb", "Sb", "Sb"], "cartesian_positions_angstrom": [[1.224, 3.168, -14.985], [1.223, 6.934, -14.985], [3.761, 6.935, -14.985], [3.761, 3.169, -14.984], [-0.026, 5.052, -13.591], [-0.026, 1.276, -13.648], [2.492, 3.026, -12.774], [2.492, 7.063, -12.775], [1.247, 1.26, -9.837], [3.801, 1.259, -9.825], [3.79, 3.78, -9.833], [1.241, 3.769, -9.827], [1.243, 6.293, -9.815], [3.795, 6.285, -9.826], [0.817, 1.262, -8.833], [4.227, 3.777, -8.832], [4.234, 1.255, -8.821], [0.809, 3.77, -8.825], [0.81, 6.292, -8.814], [4.227, 6.29, -8.823], [1.173, 2.515, -8.013], [3.875, 7.549, -8.014], [3.878, 2.52, -8.016], [1.164, 5.027, -8.014], [1.169, 0.006, -8.017], [3.874, 5.03, -8.014], [2.524, 2.517, -7.199], [2.522, -0.003, -7.201], [2.517, 5.036, -7.204], [0.006, 2.515, -7.027], [0.006, 7.551, -7.028], [0.001, 5.037, -7.025], [2.52, 6.292, -6.274], [2.52, 3.777, -6.278], [2.52, 1.257, -6.275], [0.003, 1.257, -6.178], [5.038, 3.776, -6.179], [-0.003, 6.294, -6.174], [1.274, 3.776, -5.339], [3.767, 1.258, -5.337], [1.272, 6.294, -5.338], [3.762, 6.292, -5.333], [3.766, 3.773, -5.34], [1.272, 1.258, -5.338], [1.272, 2.517, -4.448], [1.274, 7.553, -4.447], [3.763, 5.03, -4.448], [3.762, 7.553, -4.447], [1.273, 5.035, -4.448], [3.763, 2.517, -4.447], [2.518, 0.0, -3.561], [2.518, 2.518, -3.561], [2.518, 5.036, -3.561], [0.0, 0.0, -3.561], [0.0, 2.518, -3.561], [0.0, 5.036, -3.561], [2.518, 1.259, -2.67], [2.518, 3.777, -2.67], [2.518, 6.294, -2.67], [0.0, 1.259, -2.67], [0.0, 3.777, -2.67], [5.036, 6.294, -2.67], [3.777, 6.294, -1.78], [3.777, 1.259, -1.78], [3.777, 3.777, -1.78], [1.259, 6.294, -1.78], [1.259, 1.259, -1.78], [1.259, 3.777, -1.78], [3.777, 7.553, -0.89], [3.777, 2.518, -0.89], [3.777, 5.036, -0.89], [1.259, 7.553, -0.89], [1.259, 2.518, -0.89], [1.259, 5.036, -0.89], [0.0, 5.036, 0.0], [0.0, 0.0, 0.0], [0.0, 2.518, 0.0], [2.518, 5.036, 0.0], [2.518, 0.0, 0.0], [2.518, 2.518, 0.0], [0.0, 6.294, 0.89], [0.0, 1.259, 0.89], [0.0, 3.777, 0.89], [2.518, 6.294, 0.89], [2.518, 1.259, 0.89], [2.518, 3.777, 0.89], [1.259, 3.777, 1.78], [1.259, 6.294, 1.78], [1.259, 1.259, 1.78], [3.777, 3.777, 1.78], [3.777, 6.294, 1.78], [3.777, 1.259, 1.78], [1.259, 5.036, 2.67], [1.259, 7.553, 2.67], [1.259, 2.518, 2.67], [3.777, 5.036, 2.67], [3.777, 7.553, 2.67], [3.777, 2.518, 2.67], [2.518, 2.518, 3.561], [2.518, 5.036, 3.561], [2.518, 0.0, 3.561], [5.036, 2.518, 3.561], [5.036, 5.036, 3.561], [5.036, 0.0, 3.561], [2.513, 6.294, 4.444], [2.516, 3.777, 4.443], [2.515, 1.259, 4.443], [5.034, 3.777, 4.454], [5.033, 6.295, 4.454], [5.035, 1.259, 4.456], [1.269, 6.293, 5.338], [1.272, 3.775, 5.336], [3.761, 3.776, 5.337], [1.273, 1.259, 5.339], [3.759, 6.294, 5.336], [3.759, 1.258, 5.337], [1.271, 2.518, 6.226], [1.271, 7.552, 6.226], [3.757, 2.516, 6.225], [3.759, 5.035, 6.225], [3.757, -0.001, 6.225], [1.27, 5.033, 6.226], [5.031, -0.002, 7.062], [5.032, 2.517, 7.063], [5.032, 5.033, 7.063], [2.514, 2.516, 7.169], [2.515, 7.549, 7.169], [2.514, 5.034, 7.166], [5.031, 1.257, 7.914], [5.031, 6.292, 7.914], [5.032, 3.776, 7.916], [2.511, 1.257, 8.095], [2.512, 6.29, 8.095], [2.511, 3.776, 8.095], [3.865, 1.256, 8.9], [1.158, 1.258, 8.903], [3.866, 3.773, 8.902], [1.158, 6.293, 8.906], [3.866, 6.295, 8.904], [1.159, 3.773, 8.906], [0.804, 2.514, 9.714], [4.224, 2.513, 9.706], [4.216, 0.001, 9.715], [4.219, 5.033, 9.712], [0.795, 0.001, 9.707], [0.802, 5.032, 9.713], [1.239, 2.515, 10.714], [3.792, 2.514, 10.708], [3.782, 0.003, 10.716], [1.226, 0.005, 10.709], [3.786, 5.034, 10.715], [1.235, 5.031, 10.716], [2.557, 6.779, 13.666], [2.557, 3.268, 13.666], [0.041, 1.249, 14.472], [0.04, 5.027, 14.537], [3.829, 6.92, 15.876], [3.829, 3.131, 15.876], [1.29, 3.131, 15.877], [1.29, 6.92, 15.877], [2.561, 1.249, 17.054], [2.561, 5.025, 17.074], [0.043, 3.134, 18.142], [0.043, 6.916, 18.143], [1.299, 5.025, 19.361], [1.304, 1.249, 19.355], [3.822, 5.025, 19.361], [3.817, 1.249, 19.355], [2.561, 3.139, 20.573], [2.561, 6.91, 20.573], [0.044, 5.025, 21.663], [0.044, 1.249, 21.642]]}, "structure_relaxed_in_r2scan": {"lattice_angstrom": [[5.035, 0.0, 0.0], [0.0, 7.553, 0.0], [2.575, -0.023, 37.906]], "species": ["Ni", "Ni", "Ni", "Ni", "Sb", "Sb", "Sb", "Sb", "H", "H", "H", "H", "H", "H", "C", "C", "C", "C", "C", "C", "C", "C", "C", "C", "C", "C", "C", "C", "C", "C", "C", "C", "C", "C", "C", "C", "C", "C", "C", "C", "C", "C", "C", "C", "C", "C", "C", "C", "C", "C", "C", "C", "C", "C", "C", "C", "C", "C", "C", "C", "C", "C", "C", "C", "C", "C", "C", "C", "C", "C", "C", "C", "C", "C", "C", "C", "C", "C", "C", "C", "C", "C", "C", "C", "C", "C", "C", "C", "C", "C", "C", "C", "C", "C", "C", "C", "C", "C", "C", "C", "C", "C", "C", "C", "C", "C", "C", "C", "C", "C", "C", "C", "C", "C", "C", "C", "C", "C", "C", "C", "C", "C", "C", "C", "C", "C", "C", "C", "C", "C", "C", "C", "C", "C", "C", "C", "C", "C", "C", "C", "C", "C", "C", "C", "C", "C", "H", "H", "H", "H", "H", "H", "Sb", "Sb", "Sb", "Sb", "Ni", "Ni", "Ni", "Ni", "Sb", "Sb", "Sb", "Sb", "Ni", "Ni", "Ni", "Ni", "Sb", "Sb", "Sb", "Sb"], "cartesian_positions_angstrom": [[1.236, 3.154, -15.025], [1.237, 6.942, -15.024], [3.761, 6.942, -15.025], [3.761, 3.153, -15.025], [-0.019, 5.048, -13.696], [-0.019, 1.271, -13.682], [2.499, 2.895, -12.797], [2.5, 7.203, -12.796], [1.233, 1.261, -9.847], [3.797, 1.261, -9.846], [3.799, 3.776, -9.846], [1.238, 3.78, -9.848], [1.238, 6.293, -9.847], [3.801, 6.29, -9.841], [0.808, 1.259, -8.839], [4.226, 3.775, -8.839], [4.223, 1.26, -8.839], [0.811, 3.778, -8.842], [0.81, 6.295, -8.841], [4.225, 6.29, -8.833], [1.161, 2.52, -8.027], [3.867, 7.553, -8.028], [3.867, 2.519, -8.025], [1.162, 5.036, -8.026], [1.162, 0.0, -8.026], [3.867, 5.031, -8.024], [2.513, 2.517, -7.219], [2.515, 0.002, -7.219], [2.514, 5.038, -7.218], [-0.004, 2.516, -7.028], [-0.004, 7.552, -7.029], [-0.003, 5.037, -7.028], [2.519, 6.296, -6.29], [2.514, 3.778, -6.291], [2.518, 1.26, -6.289], [-0.0, 1.258, -6.178], [5.033, 3.776, -6.179], [0.002, 6.295, -6.176], [1.27, 3.776, -5.342], [3.763, 1.26, -5.342], [1.275, 6.295, -5.341], [3.764, 6.296, -5.342], [3.76, 3.777, -5.344], [1.272, 1.259, -5.343], [1.272, 2.517, -4.451], [1.272, 7.554, -4.45], [3.763, 5.036, -4.452], [3.763, 7.554, -4.451], [1.272, 5.034, -4.451], [3.763, 2.519, -4.451], [2.518, 0.0, -3.561], [2.518, 2.518, -3.561], [2.518, 5.036, -3.561], [0.0, 0.0, -3.561], [0.0, 2.518, -3.561], [0.0, 5.036, -3.561], [2.518, 1.259, -2.67], [2.518, 3.777, -2.67], [2.518, 6.294, -2.67], [0.0, 1.259, -2.67], [0.0, 3.777, -2.67], [5.036, 6.294, -2.67], [3.777, 6.294, -1.78], [3.777, 1.259, -1.78], [3.777, 3.777, -1.78], [1.259, 6.294, -1.78], [1.259, 1.259, -1.78], [1.259, 3.777, -1.78], [3.777, 7.553, -0.89], [3.777, 2.518, -0.89], [3.777, 5.036, -0.89], [1.259, 7.553, -0.89], [1.259, 2.518, -0.89], [1.259, 5.036, -0.89], [0.0, 5.036, 0.0], [0.0, 0.0, 0.0], [0.0, 2.518, 0.0], [2.518, 5.036, 0.0], [2.518, 0.0, 0.0], [2.518, 2.518, 0.0], [0.0, 6.294, 0.89], [0.0, 1.259, 0.89], [0.0, 3.777, 0.89], [2.518, 6.294, 0.89], [2.518, 1.259, 0.89], [2.518, 3.777, 0.89], [1.259, 3.777, 1.78], [1.259, 6.294, 1.78], [1.259, 1.259, 1.78], [3.777, 3.777, 1.78], [3.777, 6.294, 1.78], [3.777, 1.259, 1.78], [1.259, 5.036, 2.67], [1.259, 7.553, 2.67], [1.259, 2.518, 2.67], [3.777, 5.036, 2.67], [3.777, 7.553, 2.67], [3.777, 2.518, 2.67], [2.518, 2.518, 3.561], [2.518, 5.036, 3.561], [2.518, 0.0, 3.561], [5.036, 2.518, 3.561], [5.036, 5.036, 3.561], [5.036, 0.0, 3.561], [2.521, 6.294, 4.448], [2.519, 3.776, 4.447], [2.52, 1.259, 4.45], [5.038, 3.777, 4.455], [5.04, 6.294, 4.456], [5.038, 1.259, 4.458], [1.275, 6.295, 5.343], [1.274, 3.775, 5.341], [3.766, 3.776, 5.34], [1.275, 1.26, 5.344], [3.767, 6.293, 5.341], [3.765, 1.261, 5.345], [1.277, 2.519, 6.234], [1.275, 7.553, 6.233], [3.768, 2.52, 6.235], [3.764, 5.034, 6.229], [3.764, -0.001, 6.231], [1.275, 5.034, 6.229], [5.037, -0.005, 7.07], [5.04, 2.522, 7.073], [5.037, 5.036, 7.065], [2.522, 2.519, 7.18], [2.52, 7.552, 7.178], [2.519, 5.036, 7.174], [5.038, 1.257, 7.917], [5.034, 6.291, 7.923], [5.038, 3.782, 7.923], [2.524, 1.258, 8.103], [2.519, 6.292, 8.104], [2.524, 3.78, 8.103], [3.872, 1.258, 8.911], [1.173, 1.261, 8.907], [3.87, 3.778, 8.915], [1.17, 6.293, 8.912], [3.866, 6.294, 8.915], [1.175, 3.775, 8.91], [0.811, 2.517, 9.718], [4.227, 2.517, 9.722], [4.228, -0.0, 9.72], [4.224, 5.036, 9.726], [0.812, 0.002, 9.715], [0.809, 5.033, 9.717], [1.238, 2.516, 10.724], [3.797, 2.517, 10.727], [3.799, -0.001, 10.725], [1.239, 0.004, 10.721], [3.796, 5.038, 10.733], [1.235, 5.034, 10.724], [2.555, 6.646, 13.675], [2.556, 3.403, 13.679], [0.038, 1.248, 14.575], [0.038, 5.023, 14.562], [3.818, 6.906, 15.903], [3.818, 3.141, 15.906], [1.294, 3.141, 15.905], [1.294, 6.906, 15.904], [2.556, 1.247, 17.072], [2.556, 5.024, 17.117], [0.039, 3.141, 18.16], [0.038, 6.907, 18.159], [1.299, 5.024, 19.406], [1.296, 1.248, 19.379], [3.814, 5.024, 19.406], [3.817, 1.247, 19.379], [2.556, 3.131, 20.626], [2.557, 6.918, 20.626], [0.039, 5.024, 21.712], [0.039, 1.248, 21.668]]}}], "notes_on_the_results": {"notes": ["at hole barriers under 0.59 eV the Fermi level is inside r²SCAN's own valence band, whose holes may hold the barrier up", "the search could add or remove atoms at the chemical potentials given, as if from a reservoir, and the interface energy includes what that gained; had the two crystals been their only source, with pure elements left over, the same cells would give 1.01 J/m², or less if those elements reacted in turn"]}, "run_times": ["structure search with the learned potential PET-MAD (172 atoms): 1,271 s on 16 vCPUs (AMD EPYC).", "r²SCAN relaxation in our DFT code (172 atoms): 427 s on 16 vCPUs (Intel Xeon).", "r²SCAN single point in our DFT code (172 atoms): 529 s on 16 vCPUs (Intel Xeon)."]}